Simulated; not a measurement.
{"formula": "Ni4RhZn5", "space_group": "P4/mmm", "property": "relaxed structure and formation energy", "method": {"name": "r²SCAN", "program": "dft", "known_error": "On alloys and other crystals with few anions or none in our tests, it missed measured formation enthalpies by 0.05 eV per atom and volumes by 1.5% on average. Its competing phases and elements may have used any of our builds. Put on one zero, their energies agreed within 0.13 meV per atom in nine of ten, but about one magnetic run in fifty ended in another state."}, "notes": ["A learned potential took the relaxation's first steps, and DFT finished it. No distortion of lower symmetry was looked for, except any that an order of spins or orbitals brings, so the crystal may be unstable against one.", "The hull is built from a list of measured and predicted phases of these elements, in the same method. Most of those were relaxed by a learned potential and then loosely by DFT, which in a few left the potential's cell as it was.", "In our tests the cohesive energies of 22 transition metals missed by 0.4 eV per atom on average, and a compound carries its elements' errors in proportion.", "The states at the Fermi level are averaged over about 0.1 eV.", "A label such as Ni1 counts that element's sites, in the structure's order.", "The formation energy is relative to ferromagnetic fcc Ni, fcc Rh and hcp Zn.", "Our list of phases has no other structure of this formula, so none was compared."], "structure": {"cell": {"a": 2.917, "c": 14.007}, "sites": [["Ni", "2g", 0, 0, 0.2081], ["Ni", "2g", 0, 0, 0.4026], ["Rh", "1a", 0, 0, 0], ["Zn", "1d", 0.5, 0.5, 0.5], ["Zn", "2h", 0.5, 0.5, 0.1083], ["Zn", "2h", 0.5, 0.5, 0.3047]], "relaxed_in": "r²SCAN", "before_relaxation": {"source": "a calculated one from the Alexandria database", "space_group": "P4/mmm", "cell": {"a": 2.968, "c": 14.147}, "sites": [["Ni", "2g", 0, 0, 0.2078], ["Ni", "2g", 0, 0, 0.4025], ["Rh", "1a", 0, 0, 0], ["Zn", "1d", 0.5, 0.5, 0.5], ["Zn", "2h", 0.5, 0.5, 0.1081], ["Zn", "2h", 0.5, 0.5, 0.3046]]}}, "values": {"formation_energy_eV_per_atom": -0.291, "energy_above_hull_meV_per_atom": 9, "cohesive_energy_eV_per_atom": 3.43, "band_gap_eV": 0.0, "states_at_fermi_level_per_eV_per_atom": 0.38, "unenhanced_sommerfeld_coefficient_mJ_per_K2_per_mol_of_atoms": 0.89, "density_g_per_cm3": 9.26, "volume_Å3_per_atom": 11.92, "magnetic_order": "none", "dimensions_of_bonding": 3, "is_polar": false, "nearest_neighbours_Å": {"Ni–Zn": 2.47, "Rh–Zn": 2.56}, "neighbours": {"Ni1": "8 Zn (4 at 2.47 and 4 at 2.49 Å), 5 Ni (1 at 2.72 and 4 at 2.92 Å) and 1 Rh at 2.91 Å", "Ni2": "8 Zn (4 at 2.47 and 4 at 2.48 Å) and 6 Ni (1 at 2.72, 1 at 2.73 and 4 at 2.92 Å)", "Rh": "8 Zn at 2.56 Å, 2 Ni at 2.91 Å and 4 Rh at 2.92 Å", "Zn1": "8 Ni at 2.47 Å and 6 Zn (2 at 2.74 and 4 at 2.92 Å)", "Zn2": "4 Ni at 2.49 Å, 4 Rh at 2.56 Å and 5 Zn (1 at 2.75 and 4 at 2.92 Å)", "Zn3": "8 Ni (4 at 2.47 and 4 at 2.48 Å) and 2 Zn at 2.74 and 2.75 Å"}, "lowest_mixture_of_other_formulas": [{"formula": "Ni2RhZn3", "space_group": "Cmmm", "share_of_atoms": 0.6, "formation_energy_eV_per_atom": -0.332, "structure_is_from": "Alexandria"}, {"formula": "NiZn", "space_group": "P4/mmm", "share_of_atoms": 0.4, "formation_energy_eV_per_atom": -0.254, "structure_is_from": "the Materials Project"}], "energy_above_that_mixture_meV_per_atom": 9}, "notes_on_the_results": {"notes": ["The relaxed crystal is itself among the listed phases, one from Alexandria.", "No lower state came from starting with parallel or opposed spins."]}, "run_times": {"relaxation_and_ground_state": ["The learned potential PET-OMat, first guess at the structure, which DFT may not use (10 atoms): 10 s on 4 vCPUs (AMD EPYC).", "r²SCAN single point, 11 runs: from 10 s (10 atoms, 288 k-points, light settings) to 35 s (20 atoms, 144 k-points, spin-polarised, light settings) on 4 vCPUs (AMD EPYC), summing to 3.8 min.", "r²SCAN relaxation (10 atoms, 324 k-points, 6 steps): 21 s on 4 vCPUs (AMD EPYC).", "r²SCAN single point with band energies (10 atoms, 392 k-points, bands at 198 k-points): 10 s on 16 vCPUs (AMD EPYC).", "Together these used 20 vCPU-minutes."]}}